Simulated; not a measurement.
{"formula": "GaV4S8", "space_group": "F-43m", "property": "relaxed structure and ground state", "method": {"name": "r²SCAN", "program": "dft", "in_general": "The crystal is relaxed with density functional theory in a plane-wave PAW code, using r²SCAN, a meta-GGA functional, with spin. DFT starts from a learned potential's guess (PET-MAD or PET-OMat) where that lies near the starting structure, and from the starting structure too where the guess goes far. A few collinear magnetic orders are tried wherever a moment survives, and the relaxation keeps the starting symmetry unless such an order lowers it. All this is at 0 K, for perfectly ordered crystals, without zero-point energy, spin–orbit coupling, a Hubbard U or long-range dispersion forces.", "caveats": ["The ground state's runs didn't search the filling of the open d or f shell, so a state of lower energy, perhaps with a gap, may have been missed."]}, "caution": "Some of these results are doubtful; see the notes after them.", "structure": {"cell": {"a": 9.703}, "sites": [["Ga", "4a", 0, 0, 0], ["V", "16e", 0.3938, 0.3938, 0.3938], ["S", "16e", 0.1357, 0.1357, 0.1357], ["S", "16e", 0.6284, 0.6284, 0.6284]], "relaxed_in": "r²SCAN", "starting_structure": "a measured one from the Crystallography Open Database", "before_relaxation": {"space_group": "F-43m", "cell": {"a": 9.661}, "sites": [["Ga", "4a", 0, 0, 0], ["V", "16e", 0.394, 0.394, 0.394], ["S", "16e", 0.1358, 0.1358, 0.1358], ["S", "16e", 0.6293, 0.6293, 0.6293]]}}, "values": {"volume_Å3_per_atom": 17.57, "density_g_per_cm3": 3.85, "formation_energy_eV_per_atom": -1.136, "cohesive_energy_eV_per_atom": 4.61, "band_gap_eV": 0.0, "magnetic_order": "ferromagnetic", "net_spin_moment_μB_per_formula_unit": 5.0, "largest_atomic_spin_moment_μB": 1.15}, "measured": ["Measured at an unlisted temperature: a = 9.661 Å (Pocha et al., Chemistry of Materials 12, 2882, 2000; COD 4002263). The relaxed volume is 1.3% larger. In the measured cell, the relaxed fractional coordinates put every atom within 0.02 Å of its measured place."], "notes_on_the_results": {"notes": ["Relaxed GaV₄S₈: space group F-43m, 13 atoms in the primitive cell, 17.57 Å³ per atom, 3.85 g/cm³", "Neighbours: Ga has 4 S at 2.28 Å [GaS₄ tetrahedron]. V has 6 S (3 at 2.30 and 3 at 2.54 Å) and 3 V at 2.91 Å [VS₆ octahedron, uneven bonds, angles 76 to 100°]. S1 has 1 Ga at 2.28 Å and 3 V at 2.54 Å. S2 has 3 V at 2.30 Å.", "Formation energy: −1.136 eV per atom, from α-Ga (space group Cmce), bcc V (space group Im-3m) and orthorhombic S₈ (space group Fddd).", "Magnetism: ferromagnetic, with a net moment of 5.00 μB per formula unit (μ₀M = 0.255 T). The moments within atomic spheres, whose radii are about 0.4 of each atom's shortest bond and so grow with it, are V 1.15, S1 −0.04, S2 −0.09 μB.", "This is the lowest state found from six collinear starts. On the structure relaxed from parallel spins, rougher runs with fewer k-points give the states these energies in meV per V, by the share of V–V pairs that are opposed: parallel, 0; none at 2.91 Å, 2/3 at 3.95 Å and 2/3 at 5.96 Å, +15.4; 2/3 at 2.91 Å, none at 3.95 Å and 2/3 at 5.96 Å, +87; 2/3 at 2.91 Å, 2/3 at 3.95 Å and 1/3 at 5.96 Å, +96. With each relaxed and with the full k-points, the best other state lies 13.5 meV per V higher. The list leaves out further states, from +96 up.", "The V ions lie on a symmetry axis with their d level partly filled, and no run started from a Jahn–Teller distortion that alternates from ion to ion. So r²SCAN could have missed a gap that needs such a distortion, or an order of the orbitals or charges.", "Band gap (r²SCAN): none, so it is a metal. The density of states at the Fermi level, averaged over about 0.1 eV, is 0.21 per eV per atom. Its spin polarisation is 100%, in favour of the minority spin. It is a half-metal: the majority spin has a gap of 1.10 eV, with the Fermi level 0.73 eV above the gap's lower edge."]}, "run_times": {"this_calculation": ["r²SCAN single point, 7 runs (13 atoms): from 7 s (5×5×5 k-mesh, light settings) to 27 s (5×5×5 k-mesh, spin-polarised, light settings) on 4 vCPUs (AMD EPYC), summing to 1.8 min.", "r²SCAN single point, 4 runs (26 atoms, spin-polarised): from 13 s (108 k-points, light settings) to 25 s (216 k-points) on 16 vCPUs (AMD EPYC), summing to 68 s.", "r²SCAN relaxation, 3 runs (spin-polarised): from 13 s (13 atoms, 6×6×6 k-mesh, 6 steps) to 70 s (26 atoms, 96 k-points, 11 steps) on 16 vCPUs (AMD EPYC), summing to 99 s.", "r²SCAN single point with band energies, 2 runs (13 atoms, 432 k-points, spin-polarised): 13 s (bands at 22 k-points) and 16 s (bands at 45 k-points) on 16 vCPUs (AMD EPYC).", "Together these used 60 vCPU-minutes."]}}